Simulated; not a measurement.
{"formula": "Ti6PtIn", "space_group": "Pm-3", "property": "phonon-limited electrical resistivity", "method": {"name": "An attempt at harmonic phonons and their coupling to each spin's electrons by linear response in PBEsol, without spin–orbit coupling", "program": "dft", "known_error": "It leaves out magnons and disorder of the spins, and in our tests it gave 0.24 to 0.79 times the measured resistivities of seven magnets that are ordered at 300 K, and Fe's current a polarisation of 21%, against 77% measured in a film (arXiv:2412.20531)."}, "notes": ["It's in PBEsol since we don't run r²SCAN's linear response on magnets."], "caution": "The crystal's structure or ground state is in some doubt; see the notes after the results.", "structure": {"cell": {"a": 5.128}, "sites": [["Ti", "6f", 0.2389, 0, 0.5], ["Pt", "1a", 0, 0, 0], ["In", "1b", 0.5, 0.5, 0.5]], "relaxed_in": "r²SCAN", "starting_structure": "a calculated one from the Open Quantum Materials Database"}, "values": {"resistivity_300K_microohm_cm": null}, "ground_state": {"method": "r²SCAN", "program": "dft", "energy_above_hull_meV_per_atom": 31, "magnetic_order": "antiferromagnetic", "kind_of_order_is_decided_in_this_method": false}, "notes_on_the_results": {"notes": ["No value is given. PBEsol loses its moments, so the response would be of another state than the ground state's. Either state may be the real one.", "The remaining notes are on the crystal's structure and ground state.", "The magnetic order is undecided, since the lowest states are too close to rank with confidence. DFT often gives a metal weak moments that the real one lacks, so this one's may not be real."]}, "run_times": {"this_property": ["PBEsol single point, 2 runs (16 atoms): 16 s (7×7×7 k-mesh) and 25 s (50 k-points, spin-polarised) on 4 vCPUs (Intel Xeon).", "PBEsol single point (16 atoms, 7×7×7 k-mesh, spin-polarised): 49 s on 16 vCPUs (Intel Xeon).", "PBEsol relaxation (16 atoms, 5×5×5 k-mesh, 7 steps): 15 s on 16 vCPUs (Intel Xeon).", "Together these used 20 vCPU-minutes."]}}